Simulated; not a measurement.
{"material": "amorphous SiO₂/largely crystalline HfO₂ with an oxide layer of 75% Ca and 25% Zr", "family": "dipole layers between amorphous silica and largely crystalline hafnia", "design": {"dopant": "Ca", "codopant": "Zr", "share": 25}, "added_cations_1e14_per_cm2": {"Ca": 5.44, "Zr": 1.81}, "method": "Learned potentials made this structure. NEP89 quenched the two films, and PET-MAD relaxed them, and then, with every mass set to 25 u, melted the middle of the stack at 5000 K, held it at 3200 K for 4.5 ps, cooled it to 1400 K in 9 ps and then to 100 K, and relaxed it. r²SCAN at 500 eV (PAW, Γ point, dipole correction) then relaxed it for up to 12 steps, towards 0.12 eV/Å. Atoms tagged 0 stayed where the potentials put them, and those tagged 2 moved as one body. The undoped stacks' and crystalline oxides' values were calculated beforehand in the DFT code, with the same PAW files. A threshold shift is the vacuum step of a blank, which is the same stack with a layer of HfO₂, less this stack's.", "check_against_measurements": "This method missed its check: for six elements, differences between mean shifts were 0.32 V off, where 0.25 was allowed and predicting no change gives 0.44. That supports a large change's direction, and not its size. The other quantities are unchecked. No measured shift was compared for Ca. No measured shift was compared for Zr.", "limits": "There is no silicon channel, gate metal or fixed charge, and the layer was put at the interface by hand. The potentials have no explicit long-range electrostatics. PET-MAD's energies favour large dipoles more than r²SCAN's do, so it probably exaggerates differences between layers. The slab's free faces can set its gap. The melt's height is fixed by an assumed volume for each oxide, which the added thickness mostly repeats.", "note": "This is one small glass. Its step scatters from glass to glass by 0.6 to 1.2 V, depending on the layer, so only the mean of many is a prediction. A state's shares are as the DFT code divides it among the atoms, and another division would give other shares.", "zero_of_the_shifts": "The blank only adds HfO₂ to HfO₂, which should shift nothing, yet its vacuum step lies 0.26 ± 0.05 V from that of the stack with no layer, for an unknown cause. So the zero of these shifts is unsure by about that much, and those from the blank were mostly more negative than the measured ones.", "threshold_shift_of_all_cells_V": {"mean": -0.646, "standard_error": 0.07, "cells": 127, "mean_from_the_stack_with_no_layer": -0.382}, "r2SCAN": {"vacuum_step_hafnia_less_silica_eV": 0.221, "slab_gap_eV": 3.995, "highest_filled_state_shares": {"O": 0.95, "Si": 0.0, "Hf": 0.05, "Zr": 0.0, "Ca": 0.0}, "lowest_empty_state_shares": {"O": 0.69, "Si": 0.21, "Hf": 0.02, "Zr": 0.01, "Ca": 0.08}, "threshold_shift_V": -0.994, "largest_force_left_eV_per_angstrom": 0.288, "dopants": {"Ca": {"effective_coordination_number": 5.3, "oxygen_bond_angstrom": 2.372, "share_of_its_oxygens_on_Si": 0.43, "share_of_its_oxygens_on_Hf": 0.7}, "Zr": {"effective_coordination_number": 4.7, "oxygen_bond_angstrom": 2.039, "share_of_its_oxygens_on_Si": 0.56, "share_of_its_oxygens_on_Hf": 0.44}}, "Si_O_Si_bridges": 42, "oxygens_on_one_Si": 13, "O_O_bonds": 0}, "structure_from_the_learned_potentials": {"cell_angstrom": [10.5, 10.5, 29.0], "elements": "O O O O O O Si O O O O Si O Si O O O O O O Si Si O O O Si O O Si Si O O Si O O O Si Si O O O Si O Si O Si O O O O O Si Si Si O O Si Si O Si O Si O Si O O O Si O O O Si O O O Hf O O O Hf Hf Hf O O O Hf Hf O O O O O O O O O O O Hf O O Hf O Hf O Hf O O Hf Hf O O Hf O O Hf Hf Hf O O O O O Hf Hf Hf O O O O O O Hf O O O Hf Hf O O Hf Hf O O O Zr O O O Ca O Ca Ca Ca O O Ca O O Ca Zr O", "tags": "100011010110110101000100011010111101001101001011100110001101101100100010121122221211212212122221111112212112212121122112222121111212211211122212111111111111111111", "positions_angstrom": [[0.133, 5.407, 13.164], [0.661, 9.747, 8.306], [6.392, 0.08, 6.041], [7.056, 6.276, 7.931], [8.953, 1.508, 12.178], [6.624, 4.471, 9.879], [3.548, 4.322, 8.553], [2.752, 9.064, 12.322], [1.014, 5.761, 5.683], [2.528, 8.395, 9.839], [1.941, 7.38, 17.787], [2.032, 4.522, 5.982], [4.795, 4.351, 11.764], [6.497, 9.186, 10.079], [0.21, 8.219, 6.188], [8.628, 2.033, 9.592], [8.786, 9.761, 7.031], [3.521, 5.405, 9.714], [6.623, 9.384, 8.456], [3.448, 2.837, 9.2], [7.683, 5.137, 8.862], [2.706, 7.249, 16.366], [4.848, 4.446, 7.584], [6.923, 8.059, 6.106], [3.56, 4.6, 5.33], [10.303, 5.921, 9.577], [2.304, 5.238, 12.024], [0.083, 6.417, 8.095], [1.78, 9.805, 9.48], [8.781, 2.547, 8.056], [7.157, 7.875, 10.619], [4.198, 7.037, 11.511], [3.64, 8.479, 11.046], [1.7, 7.242, 15.115], [0.452, 0.403, 5.928], [2.658, 0.886, 13.225], [10.4, 6.648, 6.485], [6.131, 1.59, 6.609], [0.424, 4.578, 10.312], [7.465, 10.398, 10.737], [1.228, 3.154, 5.533], [0.729, 5.454, 11.69], [7.602, 1.926, 7.168], [0.953, 1.858, 6.494], [0.328, 6.876, 10.86], [5.069, 4.354, 5.977], [8.736, 5.872, 9.842], [7.061, 4.492, 12.709], [8.633, 8.047, 13.64], [2.431, 1.623, 7.104], [10.278, 2.245, 7.548], [1.7, 10.438, 12.422], [7.915, 1.442, 10.934], [3.51, 1.493, 8.296], [5.62, 2.829, 5.657], [5.017, 1.381, 7.762], [7.809, 9.078, 14.532], [6.364, 3.924, 11.385], [8.871, 6.285, 5.998], [3.752, 5.511, 11.306], [1.13, 10.426, 10.846], [7.275, 6.494, 6.34], [4.942, 9.368, 10.635], [9.53, 0.964, 13.616], [2.263, 4.556, 7.594], [8.531, 4.134, 7.924], [8.297, 0.14, 14.352], [10.399, 9.663, 6.861], [6.222, 5.468, 5.585], [3.064, 0.186, 9.105], [3.936, 8.252, 16.037], [7.186, 9.444, 6.92], [10.138, 9.298, 18.886], [4.124, 10.146, 23.657], [4.239, 9.157, 19.535], [7.675, 5.172, 18.301], [9.36, 2.499, 21.656], [7.62, 7.706, 23.612], [7.626, 10.148, 23.66], [5.871, 3.747, 23.24], [6.13, 2.481, 19.547], [7.623, 1.088, 22.135], [6.616, 6.189, 15.169], [7.524, 8.888, 19.661], [4.122, 2.453, 23.607], [9.218, 7.794, 19.588], [4.126, 6.333, 22.134], [9.373, 10.469, 21.846], [3.833, 3.009, 17.789], [4.12, 4.896, 23.665], [7.846, 3.714, 19.671], [2.366, 2.493, 21.655], [0.626, 4.893, 23.67], [9.368, 7.747, 21.654], [5.875, 10.47, 21.843], [7.981, 8.56, 16.086], [0.618, 1.529, 20.002], [4.044, 0.615, 16.094], [2.321, 2.242, 19.122], [2.27, 4.507, 19.018], [5.864, 4.144, 18.399], [5.876, 8.998, 23.232], [5.869, 2.496, 21.652], [3.322, 2.449, 15.965], [7.621, 4.898, 23.669], [5.95, 7.842, 16.179], [7.696, 1.213, 20.013], [0.616, 2.451, 23.61], [9.37, 3.748, 23.244], [5.796, 7.902, 19.508], [5.875, 5.217, 21.85], [4.26, 1.537, 19.898], [7.623, 6.336, 22.14], [4.344, 6.316, 19.92], [6.159, 1.322, 17.911], [2.377, 8.995, 23.232], [0.627, 6.33, 22.137], [10.23, 3.112, 16.437], [9.046, 1.755, 17.524], [2.382, 7.742, 21.648], [7.616, 2.454, 23.612], [4.13, 7.704, 23.605], [9.374, 5.22, 21.857], [4.102, 5.112, 18.338], [4.123, 1.084, 22.132], [0.748, 5.658, 18.261], [0.462, 6.609, 19.993], [8.286, 4.22, 16.509], [3.37, 5.72, 16.535], [0.632, 7.701, 23.604], [7.549, 6.375, 19.999], [2.375, 5.215, 21.847], [9.374, 8.999, 23.237], [0.477, 5.053, 16.131], [5.999, 6.575, 17.826], [0.624, 10.142, 23.663], [9.354, 2.354, 19.489], [4.478, 0.119, 18.131], [2.516, 0.39, 18.416], [2.371, 10.467, 21.844], [0.622, 1.083, 22.137], [2.372, 3.746, 23.24], [9.262, 6.512, 17.896], [5.876, 7.745, 21.648], [5.908, 9.188, 17.657], [1.921, 5.309, 14.388], [3.871, 5.757, 13.917], [0.218, 10.385, 13.201], [6.165, 9.064, 14.429], [8.094, 10.188, 17.979], [5.163, 3.26, 15.193], [9.072, 6.336, 15.329], [7.068, 2.332, 16.112], [1.906, 8.949, 19.551], [2.199, 3.426, 14.667], [10.175, 3.939, 18.496], [9.033, 8.33, 11.542], [9.831, 2.145, 14.663], [1.48, 2.405, 17.101], [4.005, 9.84, 14.265], [5.576, 4.89, 14.125], [6.586, 2.32, 11.269]]}, "structure_after_r2SCAN": {"cell_angstrom": [10.5, 10.5, 29.0], "elements": "O O O O O O Si O O O O Si O Si O O O O O O Si Si O O O Si O O Si Si O O Si O O O Si Si O O O Si O Si O Si O O O O O Si Si Si O O Si Si O Si O Si O Si O O O Si O O O Si O O O Hf O O O Hf Hf Hf O O O Hf Hf O O O O O O O O O O O Hf O O Hf O Hf O Hf O O Hf Hf O O Hf O O Hf Hf Hf O O O O O Hf Hf Hf O O O O O O Hf O O O Hf Hf O O Hf Hf O O O Zr O O O Ca O Ca Ca Ca O O Ca O O Ca Zr O", "tags": "100011010110110101000100011010111101001101001011100110001101101100100010121122221211212212122221111112212112212121122112222121111212211211122212111111111111111111", "positions_angstrom": [[0.18, 5.142, 13.079], [0.661, 9.747, 8.306], [6.392, 0.08, 6.041], [7.056, 6.276, 7.931], [9.132, 1.286, 12.064], [6.71, 4.314, 9.811], [3.548, 4.322, 8.553], [2.835, 8.92, 12.258], [1.014, 5.761, 5.683], [2.532, 8.36, 9.751], [2.789, 6.81, 17.504], [2.032, 4.522, 5.982], [4.857, 4.06, 11.592], [6.46, 9.118, 10.058], [0.21, 8.219, 6.188], [8.681, 1.93, 9.55], [8.786, 9.761, 7.031], [3.585, 5.32, 9.777], [6.623, 9.384, 8.456], [3.448, 2.837, 9.2], [7.683, 5.137, 8.862], [3.355, 6.906, 15.976], [4.848, 4.446, 7.584], [6.923, 8.059, 6.106], [3.56, 4.6, 5.33], [10.321, 5.814, 9.532], [2.299, 5.015, 11.878], [0.083, 6.417, 8.095], [1.8, 9.789, 9.472], [8.781, 2.547, 8.056], [6.995, 7.727, 10.525], [4.302, 6.984, 11.307], [3.672, 8.383, 10.935], [2.201, 6.954, 14.878], [0.452, 0.403, 5.928], [3.032, 0.75, 13.134], [10.4, 6.648, 6.485], [6.131, 1.59, 6.609], [0.344, 4.412, 10.203], [7.565, 10.22, 10.702], [1.228, 3.154, 5.533], [0.743, 5.242, 11.59], [7.602, 1.926, 7.168], [0.953, 1.858, 6.494], [0.406, 6.701, 10.817], [5.069, 4.354, 5.977], [8.748, 5.907, 9.82], [7.165, 4.377, 12.548], [9.107, 7.994, 13.344], [2.431, 1.623, 7.104], [10.278, 2.245, 7.548], [1.949, 10.362, 12.405], [8.028, 1.269, 10.884], [3.51, 1.493, 8.296], [5.62, 2.829, 5.657], [5.017, 1.381, 7.762], [8.261, 8.917, 14.316], [6.411, 3.72, 11.292], [8.871, 6.285, 5.998], [3.88, 5.409, 11.465], [1.255, 10.411, 10.874], [7.275, 6.494, 6.34], [4.931, 9.386, 10.608], [9.79, 0.873, 13.502], [2.263, 4.556, 7.594], [8.531, 4.134, 7.924], [8.649, 0.026, 14.347], [10.399, 9.663, 6.861], [6.222, 5.468, 5.585], [3.064, 0.186, 9.105], [4.431, 8.067, 15.678], [7.186, 9.444, 6.92], [10.711, 9.006, 18.529], [4.658, 9.897, 23.364], [4.77, 8.957, 19.243], [8.093, 4.962, 18.057], [9.894, 2.25, 21.362], [8.154, 7.457, 23.318], [8.16, 9.9, 23.366], [6.405, 3.498, 22.946], [6.643, 2.248, 19.27], [8.157, 0.84, 21.841], [6.989, 5.975, 14.872], [8.059, 8.655, 19.342], [4.656, 2.204, 23.313], [9.743, 7.567, 19.296], [4.66, 6.084, 21.84], [9.907, 10.22, 21.552], [4.284, 2.777, 17.379], [4.655, 4.647, 23.372], [8.35, 3.466, 19.354], [2.9, 2.244, 21.361], [1.16, 4.644, 23.376], [9.902, 7.498, 21.361], [6.409, 10.221, 21.549], [8.458, 8.266, 15.812], [1.144, 1.274, 19.698], [4.597, 0.36, 15.774], [2.828, 1.982, 18.798], [2.766, 4.23, 18.674], [6.256, 3.962, 18.254], [6.41, 8.749, 22.938], [6.403, 2.248, 21.358], [3.723, 2.134, 15.616], [8.155, 4.649, 23.376], [6.423, 7.635, 15.915], [8.216, 0.962, 19.724], [1.15, 2.202, 23.317], [9.904, 3.499, 22.951], [6.309, 7.687, 19.242], [6.409, 4.968, 21.556], [4.76, 1.338, 19.57], [8.157, 6.087, 21.846], [4.858, 6.088, 19.611], [6.682, 1.132, 17.604], [2.911, 8.746, 22.939], [1.161, 6.081, 21.844], [10.642, 2.885, 16.234], [9.54, 1.518, 17.27], [2.916, 7.493, 21.354], [8.15, 2.206, 23.319], [4.664, 7.455, 23.312], [9.908, 4.972, 21.564], [4.537, 4.933, 18.003], [4.657, 0.835, 21.839], [1.211, 5.401, 17.99], [1.022, 6.402, 19.684], [8.705, 4.018, 16.296], [4.218, 5.467, 15.938], [1.166, 7.452, 23.311], [8.069, 6.152, 19.726], [2.909, 4.966, 21.554], [9.908, 8.751, 22.944], [0.922, 4.815, 15.876], [6.517, 6.377, 17.543], [1.158, 9.893, 23.37], [9.864, 2.101, 19.24], [5.008, -0.081, 17.81], [3.038, 0.142, 18.077], [2.905, 10.218, 21.55], [1.156, 0.834, 21.843], [2.906, 3.498, 22.946], [9.756, 6.246, 17.639], [6.41, 7.497, 21.354], [6.417, 8.984, 17.369], [2.109, 5.063, 14.102], [4.07, 5.586, 13.252], [0.555, 10.388, 13.273], [6.635, 8.867, 14.164], [8.614, 9.965, 17.673], [5.571, 2.99, 14.887], [9.393, 6.065, 15.054], [7.519, 2.115, 15.762], [2.48, 8.639, 19.237], [2.721, 3.288, 14.332], [10.722, 3.673, 18.253], [8.966, 8.041, 11.222], [10.036, 2.159, 14.42], [1.916, 2.11, 16.726], [4.493, 9.647, 13.922], [5.742, 4.731, 14.004], [6.702, 2.123, 11.25]]}, "run_times": ["melt and quench of 2 cells with the learned potential PET-MAD, 64 runs (162 atoms): 1,955 to 5,903 s each on 4 vCPUs (AMD EPYC, Intel Xeon).", "r²SCAN relaxation, 127 runs (162 atoms): 81 to 926 s each on 16 vCPUs (AMD EPYC, Intel Xeon).", "HSE06 single point, 4 runs (162 atoms): 489 to 983 s each on 16 vCPUs (AMD EPYC, Intel Xeon)."]}